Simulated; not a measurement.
{"formula": "TmNiGe2", "space_group": "Cmcm", "property": "plasma frequency and Fermi velocity", "method": {"name": "r²SCAN", "program": "Our DFT code and BoltzTraP2 26.3.1", "known_error": "In our tests on 28 metals, its plasma frequencies missed the measured ones by 13% in the median and were mostly too high, most of all in the magnets Fe and FeSn, at 1.7 and 2.6 times the measured."}, "notes": ["BoltzTraP2 interpolated the bands from 709 irreducible k-points. The sums over the Fermi surface are at 300 K, without spin–orbit coupling. The plasma frequency is Drude's, unscreened. All electrons are taken to have one mean free path λ, which isn't calculated. Correlations that make electrons heavier are left out.", "The remaining notes are on the crystal's structure and ground state.", "A real form can lie above another if it is made at high pressure or temperature. DFT can also misrank two forms, as r²SCAN puts rutile above anatase, and hcp Co above bcc.", "Tm is calculated as trivalent, with its 4f electrons held in the core, so their moment and levels are left out. Its PAW file is pslibrary's, regenerated with an added f projector that was set by agreement with VASP."], "caution": "The crystal's structure or ground state is in some doubt; see the notes after the results.", "structure": {"cell": {"a": 3.995, "b": 16.76, "c": 4.079}, "sites": [["Tm", "4c", 0, 0.108, 0.25], ["Ni", "4c", 0, 0.3237, 0.25], ["Ge", "4c", 0, 0.4589, 0.25], ["Ge", "4c", 0, 0.7485, 0.25]], "relaxed_in": "r²SCAN", "starting_structure": "a calculated one from the Materials Project"}, "values": {"plasma_frequency_eV": 4.65, "rms_fermi_velocity_1e5_m_per_s": 6.13, "resistivity_times_mean_free_path_1e-16_ohm_m2": 15.0, "lowest_plasma_frequency_eV": 3.55, "highest_plasma_frequency_eV": 5.19, "resistivity_times_mean_free_path_along_best_axis_1e-16_ohm_m2": 12.5, "resistivity_times_mean_free_path_along_worst_axis_1e-16_ohm_m2": 24.0}, "ground_state": {"method": "r²SCAN", "program": "our DFT code", "energy_above_hull_meV_per_atom": 14, "magnetic_order_without_4f_moments": "none"}, "notes_on_the_results": {"notes": ["The plasma frequency is 5.19 eV along a, 5.03 along c and 3.55 along b, with a root mean square of 4.65. On their own k-mesh, these sums have 0.38 states per eV and atom at the Fermi level.", "The resistivity times λ is 12.5 × 10⁻¹⁶ Ω m² along c, 12.8 along a and 24.0 along b, with a harmonic mean of 15.0.", "The remaining notes are on the crystal's structure and ground state.", "The crystal lies 14 meV per atom above another structure of this formula, one from the Materials Project in space group Immm."]}, "run_times": {"this_property": ["Our DFT code, r²SCAN single point with band energies (8 atoms, 320 k-points, bands at 112 k-points): 23 s on 4 vCPUs (AMD EPYC).", "Our DFT code, r²SCAN single point with band energies, 4 runs (8 atoms, 320 k-points): from 8 s (bands at 292 k-points) to 16 s (bands at 709 k-points) on 16 vCPUs (AMD EPYC), summing to 54 s.", "BoltzTraP2, band interpolation and Boltzmann transport, 3 runs (8 atoms, 5 bands): from 5 s (112 irreducible k-points) to 7 s (709 irreducible k-points) on 4 vCPUs (Intel Xeon), summing to 18 s.", "Together these used 17 vCPU-minutes."]}}